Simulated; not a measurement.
{"formula": "BaNiIn", "space_group": "P2_1/m", "property": "one free layer's structure and bands, and the energy to peel it off the crystal", "method": {"name": "r²SCAN+rVV10", "program": "dft", "known_error": "In our tests its exfoliation energies lay within the wide scatter of measurements for three crystals and 35% under the one measurement for a fourth, and of gapless layers only graphene has been compared, whose work function it put 0.3 eV too low."}, "notes": ["The layer's values leave out spin–orbit coupling.", "The layer was relaxed with about 14 Å of vacuum between its images, keeping its symmetry, and wasn't tested for distortions or unstable vibrations. Its cell is converged to about 0.3% by its stress, with any steps made between relaxations in fixed cells.", "The space group and the ground state are the bulk crystal's, as are the sizes of the errors in the later notes, though their warnings about the method hold for the layer too."], "caution": "Some of these results are doubtful; see the notes after them.", "structure": {"free_layer": {"layer_group_in_its_standard_setting": "p2_1/m11", "cell": {"a": 4.318, "b": 4.89, "gamma": 90.0}, "columns": ["element", "x", "y", "height_Å"], "atoms": [["Ba", 0.25, 0.8655, -2.499], ["Ba", 0.75, 0.1345, 2.499], ["Ni", 0.75, 0.8742, -0.07], ["Ni", 0.25, 0.1258, 0.07], ["In", 0.75, 0.3724, -0.981], ["In", 0.25, 0.6276, 0.981]], "relaxed_in": "r²SCAN+rVV10"}, "bulk_crystal": {"cell": {"a": 4.956, "b": 4.337, "c": 7.973, "beta": 99.12}, "sites": [["Ba", "2e", 0.2157, 0.25, 0.3116], ["Ni", "2e", 0.8699, 0.25, 0.9906], ["In", "2e", 0.338, 0.25, 0.8733]], "relaxed_in": "r²SCAN+rVV10", "starting_structure": "a calculated one from the Alexandria database"}}, "values": {"exfoliation_energy_meV_per_Å2": 34.5, "exfoliation_energy_meV_per_atom": 124, "layer_band_gap_eV": 0.0, "layer_states_at_fermi_level_per_eV_per_atom": 0.73, "layer_work_function_eV": 2.19, "layer_magnetic_order": "none", "layer_thickness_between_outermost_nuclei_Å": 5.0, "layer_strain_when_freed_percent": {"least": -1.3, "greatest": -0.4}, "layer_spacing_in_the_crystal_Å": 7.87, "shortest_contact_between_layers_Å": 4.36}, "ground_state": {"method": "r²SCAN+rVV10", "program": "dft", "energy_above_hull_meV_per_atom": 94, "magnetic_order": "none"}, "notes_on_the_results": {"notes": ["Those differ slightly, which adds to the error of any difference between the runs, and can by itself fail a check.", "The shortest contact between the crystal's layers is Ba–Ba, which may be partly a chemical bond, unlike those in the van der Waals crystals of our tests.", "The remaining notes are on the crystal's structure and ground state.", "Another structure of this formula, one from Alexandria in space group C2/m, lies 8 meV per atom below the crystal."]}, "run_times": {"this_property": ["r²SCAN+rVV10 single point, 3 runs (6 atoms, 1,287 k-points): 12 to 23 s each on 16 vCPUs (AMD EPYC), summing to 54 s.", "r²SCAN+rVV10 single point, 2 runs (6 atoms, cell with vacuum): 37 s (156 k-points) and 41 s (143 k-points) on 4 vCPUs (AMD EPYC).", "r²SCAN+rVV10 single point, 2 runs (6 atoms, 143 k-points, spin-polarised, cell with vacuum): 57 to 74 s each on 16 vCPUs (AMD EPYC).", "r²SCAN+rVV10 relaxation in a fixed cell, 4 runs (6 atoms, 143 k-points, cell with vacuum): from 44 s (3 steps) to 87 s (5 steps) on 16 vCPUs (AMD EPYC), summing to 3.8 min.", "r²SCAN+rVV10 single point with band energies (6 atoms, 156 k-points, bands at 168 k-points, cell with vacuum): 28 s on 16 vCPUs (AMD EPYC).", "Together these used 2.0 vCPU-hours."]}}